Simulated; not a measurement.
{"formula": "Ca5GeBi2", "space_group": "Pnma", "property": "refractive index and optical absorption", "method": {"name": "r²SCAN+rVV10 by independent particles, moved to HSE06's gap, without excitons, local fields, phonons or spin–orbit coupling", "program": "dft", "known_error": "In our tests on 54 crystals with direct gaps over 1.2 eV, it missed the refractive index measured below the gap by 3% on average, while Abbe numbers were about a quarter too high, and absorption near the edge was often only half the measured."}, "notes": ["If p, d or f levels of Bi form a band edge, spin–orbit coupling mixes them, which can brighten a weak or forbidden transition, though not one that parity forbids, and can shrink the spread between polarisations.", "The onsets share the error of HSE06's gap. In our tests on 56 compounds of Tl, Pb or Bi, HSE06 without spin–orbit coupling missed the measured gap by 0.5 eV on average, and was usually too wide.", "Coordinates of k are in the reciprocal axes of the conventional cell.", "The remaining notes are on the crystal's structure and ground state.", "Without spin–orbit coupling, the gap in r²SCAN+rVV10 of a compound of Pb, Bi or Po can be far wider than the real one, as it is in PbTe and Bi₂Te₃.", "With spin–orbit coupling a gap in r²SCAN+rVV10 is usually too narrow, so it needn't be nearer the real one than the gap without."], "caution": "Some of these results are doubtful; see the notes after them.", "values": {"refractive_index_at_long_wavelengths": 3.48, "electronic_permittivity": 12.1, "refractive_index_at_589_nm": 4.18, "refractive_index_at_589_nm_by_polarisation": {"along a": 4.27, "along b": 4.04, "along c": 4.26}, "birefringence_at_long_wavelengths": 0.141, "birefringence_at_589_nm": 0.223, "abbe_number": null, "onset_of_direct_absorption_at_1_per_μm_eV": 0.95, "onset_above_band_gap_eV": 0.37, "onset_of_direct_absorption_at_10_per_μm_eV": 1.51, "direct_absorption_at_589_nm_per_μm": 33, "efficiency_of_an_ideal_solar_cell_0.5_μm_thick_by_direct_absorption_percent": 14.8}, "structure": {"cell": {"a": 12.943, "b": 9.47, "c": 8.077}, "sites": [["Ca", "4c", 0.0005, 0.25, 0.0554], ["Ca", "4c", 0.1925, 0.25, 0.6516], ["Ca", "4c", 0.2854, 0.25, 0.176], ["Ca", "8d", 0.0802, 0.526, 0.3321], ["Ge", "4c", 0.0061, 0.25, 0.4462], ["Bi", "8d", 0.1691, 0.0054, 0.9507]], "relaxed_in": "r²SCAN+rVV10", "starting_structure": "a guess, made by putting other elements into another crystal's structure, and relaxing or resizing it with learned potentials"}, "ground_state": {"method": "r²SCAN+rVV10", "program": "dft", "energy_above_hull_meV_per_atom": 0, "magnetic_order": "none"}, "notes_on_the_results": {"notes": ["Every transition is moved up by 0.10 eV, which makes the least direct gap 0.59 eV, as in HSE06. That is also its band gap, to within 0.02 eV.", "The transition across r²SCAN+rVV10's least direct gap, at a point near k = (0, 0, 0.07), is weak: its Kane energy 2|p|²/m is 0.13 eV, as a mean over polarisations (0.40 along a, 0.00 along b and 0.00 along c). The first transition at that point whose mean Kane energy is 1 eV or more lies 0.84 eV higher.", "Direct absorption that is under 1 per μm, but can still matter in a thick piece, begins at the least direct gap of 0.59 eV.", "Some polarisation reaches 1 per μm at 0.82 eV, and at 1.02 eV all of them do, a spread of 0.21 eV. By axis, it is first reached at 0.82 eV along a, 1.02 eV along b and 0.93 eV along c.", "Up to 8 eV, the mean ε₂, smoothed by 0.1 eV, has a peak of 17 at 2.5 eV.", "Light of 589 nm lies above the direct gap, so the index there is the real part of a complex one, which we haven't tested and which can change fast with the wavelength. The mean index doesn't rise from 656 nm to 486, where it is 4.13 and 3.69, so it has no Abbe number.", "Sunlight (AM1.5G) offers 63.3 mA/cm² above the band gap of 0.58 eV, of which a film 500 nm thick on a mirror, with no reflection at its front, absorbs 52.2. With only the radiative loss of a perfect absorber with that gap, a film's efficiency would be 14.8%.", "Spin–orbit coupling, which is left out, narrows the least direct gap by 0.17 eV, and may move the onsets by as much. A solar cell's efficiency could be far from this one.", "The remaining notes are on the crystal's structure and ground state.", "The ground state's band edges weren't searched for again with spin–orbit coupling, so its gap with that may be too wide."]}, "run_times": {"this_property": ["HSE06 single point with band energies (32 atoms, 8 k-points, bands at 4 k-points): 42 s on 32 vCPUs (AMD EPYC).", "r²SCAN+rVV10 single point with independent-particle optics (32 atoms, 36 k-points, 18-point k-mesh for the optics, 460 bands, k·p interpolation between the k-points): 1.9 min on 16 vCPUs (AMD EPYC).", "r²SCAN+rVV10 single point with independent-particle optics (32 atoms, 36 k-points, 1 k-point for the optics, 142 empty bands): 59 s on 16 vCPUs (AMD EPYC).", "Together these used 69 vCPU-minutes."]}}